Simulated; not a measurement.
{"formula": "Rb2Dy4Cu4S9", "space_group": "C2/m", "property": "relaxed structure and formation energy", "method": {"name": "r²SCAN", "program": "our DFT code", "known_error": "On compounds of trivalent lanthanides with 4f in the core in our tests, it missed measured volumes by 1.5% and five formation enthalpies by 0.1 eV per atom on average. Its competing phases and elements may have used any of our builds. Put on one zero, their energies agreed within 0.13 meV per atom in nine of ten, but about one magnetic run in fifty ended in another state."}, "notes": ["A learned potential took the relaxation's first steps, and DFT finished it. No distortion of lower symmetry was looked for, except any that an order of spins or orbitals brings, so the crystal may be unstable against one.", "The hull is built from a list of measured and predicted phases of these elements, in the same method. Most of those were relaxed by a learned potential and then loosely by DFT, which in a few left the potential's cell as it was.", "A label such as Dy1 counts that element's sites, in the structure's order.", "The formation energy is relative to bcc Rb, hcp Dy (taken without spin, though weak 5d moments would lower that metal by about 20 meV per atom in r²SCAN with 4f frozen), fcc Cu and orthorhombic S₈.", "Our list of phases has no other structure of this formula, so none was compared.", "Dy is calculated as trivalent, with its 4f electrons held in the core, so their moment and levels are left out. Its PAW file is pslibrary's, regenerated with an added f projector that was set by agreement with VASP.", "Holding 4f in the core leaves false steps in formation energy from one lanthanide to the next. The energy above the hull mostly cancels these steps. A frozen 4f shell overstates the lanthanides' contraction. In our r²SCAN tests against measured cells, insulators' volumes were typically 2% too large with Pr or Nd and 1 to 2% too small with Dy to Tm, against 0.5% too large with Y, La or Lu.", "r²SCAN puts Cu's and Ag's filled d levels too high, so such a compound's gap is typically 0.6 to 1.1 eV too narrow, and can close."], "structure": {"cell": {"a": 13.833, "b": 3.946, "c": 15.941, "beta": 109.14}, "sites": [["Rb", "4i", 0.0278, 0, 0.7698], ["Dy", "4i", 0.2325, 0, 0.6039], ["Dy", "4i", 0.3457, 0, 0.9459], ["Cu", "4i", 0.2488, 0, 0.2292], ["Cu", "4i", 0.4314, 0, 0.5394], ["S", "2a", 0, 0, 0], ["S", "4i", 0.1389, 0, 0.426], ["S", "4i", 0.2964, 0, 0.1008], ["S", "4i", 0.3421, 0, 0.7771], ["S", "4i", 0.3917, 0, 0.3757]], "relaxed_in": "r²SCAN", "before_relaxation": {"source": "a calculated one from the Open Quantum Materials Database", "space_group": "C2/m", "cell": {"a": 13.907, "b": 3.961, "c": 15.995, "beta": 109.29}, "sites": [["Rb", "4i", 0.0279, 0, 0.7706], ["Dy", "4i", 0.2317, 0, 0.6034], ["Dy", "4i", 0.3457, 0, 0.9456], ["Cu", "4i", 0.2479, 0, 0.2287], ["Cu", "4i", 0.4299, 0, 0.5389], ["S", "2a", 0, 0, 0], ["S", "4i", 0.1394, 0, 0.4253], ["S", "4i", 0.2956, 0, 0.1001], ["S", "4i", 0.3425, 0, 0.777], ["S", "4i", 0.3919, 0, 0.3762]]}}, "values": {"formation_energy_eV_per_atom": -1.657, "energy_above_hull_meV_per_atom": 0, "band_gap_eV": 1.09, "gap_is_direct": false, "least_direct_gap_eV": 1.23, "density_g_per_cm3": 5.51, "volume_Å3_per_atom": 21.63, "magnetic_order_without_4f_moments": "none", "dimensions_of_bonding": 3, "is_polar": false, "nearest_neighbours_Å": {"Cu–S": 2.32, "Dy–S": 2.68, "Rb–S": 3.22}, "neighbours": {"Rb": "8 S at 3.22 to 3.81 Å and 3 Cu (2 at 3.66 and 1 at 3.83 Å) [1 more S at 4.31 Å]", "Dy1": "6 S (1 at 2.68, 3 at 2.70 and 2 at 2.80 Å) and 5 Cu (1 at 3.24, 2 at 3.25 and 2 at 3.29 Å) [DyS₆ octahedron, angles 86 to 94°]", "Dy2": "6 S at 2.68 to 2.83 Å and 2 Cu at 3.32 Å [DyS₆ octahedron, angles 83 to 96°]", "Cu1": "4 S (2 at 2.32, 1 at 2.35 and 1 at 2.52 Å) and 4 Dy (2 at 3.25 and 2 at 3.32 Å) [CuS₄ tetrahedron, angles 105 to 117°]", "Cu2": "4 S (2 at 2.34, 1 at 2.38 and 1 at 2.48 Å), 1 Cu at 2.60 Å and 3 Dy (1 at 3.24 and 2 at 3.29 Å) [CuS₄ tetrahedron, angles 106 to 115°]", "S1": "4 Dy at 2.83 Å and 2 Rb at 3.81 Å", "S2": "2 Cu at 2.34 Å (115° apart), 3 Dy (1 at 2.70 and 2 at 2.80 Å) and 1 Rb at 3.22 Å", "S3": "1 Cu at 2.35 Å, 3 Dy (2 at 2.71 and 1 at 2.77 Å) and 2 Rb at 3.28 Å", "S4": "2 Cu at 2.32 Å (116° apart), 2 Dy at 2.68 Å and 2 Rb at 3.27 Å", "S5": "3 Cu (1 at 2.38, 1 at 2.48 and 1 at 2.52 Å), 2 Dy at 2.70 Å and 2 Rb at 3.49 Å"}, "shortest_distances_of_other_pairs_Å": {"Rb–Rb": 3.95, "Dy–Dy": 3.95}, "lowest_mixture_of_other_formulas": [{"formula": "RbDy2CuS4", "space_group": "Cmcm", "share_of_atoms": 0.842, "formation_energy_eV_per_atom": -1.925, "structure_is_by_analogy": true}, {"formula": "Cu3S2", "space_group": "P-42_1m", "share_of_atoms": 0.132, "formation_energy_eV_per_atom": -0.267, "structure_is_by_analogy": true}, {"formula": "Cu", "share_of_atoms": 0.026}], "energy_above_that_mixture_meV_per_atom": -1}, "notes_on_the_results": {"notes": ["Through its 6 S, Dy1 shares edges with 4 Dy and 5 Cu, and corners with 1 Dy (Dy–S–Dy 149°) and 4 Cu. Through its 6 S, Dy2 shares edges with 5 Dy and 2 Cu, and corners with 3 Dy (Dy–S–Dy 149 to 180°) and 1 Cu. Through its 4 S, Cu1 shares edges with 4 Dy, and corners with 1 Dy and 4 Cu (Cu–S–Cu 116 to 151°). Through its 4 S, Cu2 shares edges with 3 Dy and 1 Cu, and corners with 4 Dy and 4 Cu (Cu–S–Cu 115 to 151°). That count leaves out Rb.", "No moments survive from a start with parallel spins.", "The band gap is indirect, from Γ to the zone-boundary point k = (1, 0, 0). The least direct gap lies at the zone-boundary point k = (1, 0, 0). Here k is in the reciprocal axes of the conventional cell."]}, "run_times": {"relaxation_and_ground_state": ["The learned potential PET-OMat, first guess at the structure, which DFT may not use (19 atoms): 11 s on 4 vCPUs (AMD EPYC).", "Our DFT code, r²SCAN single point, 2 runs (19 atoms): 17 s (36 k-points, spin-polarised) and 32 s (120 k-points) on 16 vCPUs (Intel Xeon).", "Our DFT code, r²SCAN relaxation (19 atoms, 36 k-points, 5 steps): 10 s on 16 vCPUs (AMD EPYC).", "Our DFT code, r²SCAN single point with band energies, 2 runs (19 atoms, 36 k-points): 12 s (bands at 17 k-points) and 18 s (bands at 62 k-points) on 16 vCPUs (Intel Xeon).", "Together these used 24 vCPU-minutes."]}}